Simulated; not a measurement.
{"formula": "Cd4SeS3", "space_group": "Pmn2_1", "property": "Bader charges", "method": {"name": "r²SCAN+rVV10, with Bader's analysis of the density", "program": "our DFT code", "known_error": "In our tests on over 100 crystals, our DFT code's and VASP's mean charges of an element differed by 0.01 e in the median, and by about 0.3 e at most, in perchlorates, where our DFT code's match a calculation with all the electrons."}, "notes": ["A Bader charge is not an oxidation state: in a salt it's usually smaller, and in an alloy it also counts how the atoms share the space.", "Our own script averages the atoms' charges, and gives any maximum of the density on a bond between two like atoms of a non-metal or metalloid to those atoms.", "The remaining notes are on the crystal's structure and ground state.", "The gap in r²SCAN+rVV10 is typically 20 to 30% too narrow, by our tests."], "values": {"mean_charges_e": {"Cd": 0.91, "Se": -0.83, "S": -0.94}, "mean_basin_volumes_Å3": {"Cd": 20.9, "Se": 34.1, "S": 29.8}}, "structure": {"cell": {"a": 8.371, "b": 7.25, "c": 6.812}, "sites": [["Cd", "2a", 0, 0.163, 0], ["Cd", "2a", 0, 0.8217, 0.4838], ["Cd", "4b", 0.2439, 0.6624, 0.9828], ["Se", "2a", 0, 0.1649, 0.6116], ["S", "2a", 0, 0.8295, 0.1113], ["S", "4b", 0.2491, 0.3342, 0.1104]], "relaxed_in": "r²SCAN+rVV10", "starting_structure": "a calculated one from the Alexandria database"}, "ground_state": {"method": "r²SCAN+rVV10", "program": "our DFT code", "energy_above_hull_meV_per_atom": 2, "magnetic_order": "none"}, "run_times": {"this_property": ["Our DFT code, r²SCAN+rVV10 single point with Bader charges (16 atoms, 96 k-points): 15 s on 16 vCPUs (AMD EPYC)."]}}